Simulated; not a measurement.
{"series": "Exchange of hydroxide, oxide or water for C₆H₆O₂, to give W(VI) with n × catecholate, at a net charge of 0", "what_changes": "the number of ligands, n", "about": "These values are gathered from the members' own records, and the series may have further members that aren't given here. A pair of members is compared in the methods that have both. The methods disagree on it if two put it in opposite orders, each by more than any stated margin, and it's otherwise too close to tell if one is within that margin. Signs are counted likewise. A percentage is null where the mean size is within the margin. Agreement between methods doesn't show that they're right.", "quantities": [{"quantity": "log₁₀ K of exchange, with 12 outer waters", "methods_and_checks": ["Single points in def2-TZVPD and SMD water, with any CCSD(T) in a local approximation (DLPNO) and near its basis limit, on B3LYP-D4's structures and vibrations of the lowest forms that a learned potential proposed, at 25 °C. Any CCSD(T) has ωB97M-V's outer waters. All methods share their arrangements, which scatter by about 6 kJ/mol a solute, so small differences between members may be chance. We found too few measured constants of this sort to check it. As a rough guide, this is the check of our binding constants. Against 553 binding constants that were measured, or follow from measured constants, ωB97M-V's values with 12 outer waters were 2.5 powers of ten off on average (50% of their mean size), with a mean error of +1.8.", {"for": ["n = 1"], "about": "The local approximation can err more for a metal's oxo ions than for other species. On seven such reactions it was within 0.04 eV of canonical CCSD(T) for four, and off by 1.0, 2.2 and 2.3 powers of ten for the rest, the last being for HMnO₄'s pKa with no outer waters, which it puts at −2.0 against the canonical −4.3 (about 50% off)."}], "members": [{"member": "n = 1", "note": "[WO₂(OH)₂(H₂O)₂] + C₆H₆O₂ ⇌ [WO(C₆H₄O₂)(OH)₂(H₂O)] + 2 H₂O.", "ωB97M-V": 3.6, "PBE0-D3(BJ)": 6.0, "r²SCAN-D4": 4.9}, {"member": "n = 2", "note": "[WO(C₆H₄O₂)(OH)₂(H₂O)] + C₆H₆O₂ ⇌ [WO(C₆H₄O₂)(C₆H₅O₂)(OH)] + 2 H₂O.", "ωB97M-V": -0.1, "PBE0-D3(BJ)": 1.5, "r²SCAN-D4": 0.6}, {"member": "n = 3", "note": "[WO(C₆H₄O₂)(C₆H₅O₂)(OH)] + C₆H₆O₂ ⇌ [WO(C₆H₄O₂)(C₆H₅O₂)₂] + H₂O.", "ωB97M-V": -5.0, "PBE0-D3(BJ)": -4.6, "r²SCAN-D4": -4.9}]}, {"quantity": "log₁₀ K of exchange, with no outer waters", "methods_and_checks": ["Single points in def2-TZVPD and SMD water, with any CCSD(T) in a local approximation (DLPNO) and near its basis limit, on B3LYP-D4's structures and vibrations of the lowest forms that a learned potential proposed, at 25 °C. Each species' form was chosen by ωB97M-V, allowing for outer waters, and so needn't be its lowest without them, or in another method. We found too few measured constants of this sort to check it. As a rough guide, this is the check of our binding constants. Against 553 binding constants that were measured, or follow from measured constants, ωB97M-V's values with no outer waters were 9.3 powers of ten off on average (185% of their mean size), with a mean error of +9.3.", {"for": ["n = 1"], "about": "The local approximation can err more for a metal's oxo ions than for other species. On seven such reactions it was within 0.04 eV of canonical CCSD(T) for four, and off by 1.0, 2.2 and 2.3 powers of ten for the rest, the last being for HMnO₄'s pKa with no outer waters, which it puts at −2.0 against the canonical −4.3 (about 50% off)."}], "members": [{"member": "n = 1", "note": "[WO₂(OH)₂(H₂O)₂] + C₆H₆O₂ ⇌ [WO(C₆H₄O₂)(OH)₂(H₂O)] + 2 H₂O.", "ωB97M-V": 3.3, "PBE0-D3(BJ)": 4.3, "r²SCAN-D4": 4.6, "LC-ωPBE-D3(BJ)": 4.2}, {"member": "n = 2", "note": "[WO(C₆H₄O₂)(OH)₂(H₂O)] + C₆H₆O₂ ⇌ [WO(C₆H₄O₂)(C₆H₅O₂)(OH)] + 2 H₂O.", "ωB97M-V": 0.3, "PBE0-D3(BJ)": 0.8, "r²SCAN-D4": 0.3, "LC-ωPBE-D3(BJ)": 0.8}, {"member": "n = 3", "note": "[WO(C₆H₄O₂)(C₆H₅O₂)(OH)] + C₆H₆O₂ ⇌ [WO(C₆H₄O₂)(C₆H₅O₂)₂] + H₂O.", "ωB97M-V": -1.7, "PBE0-D3(BJ)": -1.0, "r²SCAN-D4": -1.3, "LC-ωPBE-D3(BJ)": -1.2}]}, {"quantity": "the product's shortest bond from the centre to that ligand, in Å", "methods_and_checks": ["B3LYP-D4 in C-PCM water, with no outer waters. Each species' form was chosen by ωB97M-V, allowing for outer waters, and so needn't be its lowest without them, or in another method."], "members": [{"member": "n = 1", "note": "In [WO(C₆H₄O₂)(OH)₂(H₂O)].", "B3LYP-D4": 1.987}, {"member": "n = 2", "note": "In [WO(C₆H₄O₂)(C₆H₅O₂)(OH)].", "B3LYP-D4": 1.923}, {"member": "n = 3", "note": "In [WO(C₆H₄O₂)(C₆H₅O₂)₂].", "B3LYP-D4": 1.893}]}]}